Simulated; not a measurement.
{"formula": "YPdSi3", "space_group": "I4mm", "property": "Bader charges", "method": {"name": "r²SCAN, with Bader's analysis of the density", "program": "our DFT code", "known_error": "In our tests on over 100 crystals, our DFT code's and VASP's mean charges of an element differed by 0.01 e in the median, and by about 0.3 e at most, in perchlorates, where our DFT code's match a calculation with all the electrons."}, "notes": ["Sites are numbered by element in the order of the structure's list, and are given only where an element's atoms differ by 0.05 e or more.", "A Bader charge is not an oxidation state: in a salt it's usually smaller, and in an alloy it also counts how the atoms share the space.", "Our own script averages the atoms' charges, and gives any maximum of the density on a bond between two like atoms of a non-metal or metalloid to those atoms.", "Electrons between the atoms, as in an electride, count as an atom's unless the density has a maximum there."], "caution": "The crystal's structure or ground state is in some doubt; see the notes after the results.", "values": {"mean_charges_e": {"Y": 1.76, "Pd": -1.41, "Si": -0.12}, "charges_of_unlike_sites_e": {"Si1": -0.35, "Si2": 0.0}, "mean_basin_volumes_Å3": {"Y": 15.5, "Pd": 21.3, "Si": 16.5}}, "structure": {"cell": {"a": 4.244, "c": 9.566}, "sites": [["Y", "2a", 0, 0, 0], ["Pd", "2a", 0, 0, 0.3557], ["Si", "2a", 0, 0, 0.6018], ["Si", "4b", 0, 0.5, 0.2368]], "relaxed_in": "r²SCAN", "starting_structure": "a calculated one from the Alexandria database"}, "ground_state": {"method": "r²SCAN", "program": "our DFT code", "energy_above_hull_meV_per_atom": 106, "magnetic_order": "none"}, "notes_on_the_results": {"notes": ["The remaining notes are on the crystal's structure and ground state.", "Another structure of this formula, one built by analogy in space group Cmmm, lies 50 meV per atom below the crystal."]}, "run_times": {"this_property": ["Our DFT code, r²SCAN single point with Bader charges (5 atoms, 1,024 k-points): 18 s on 4 vCPUs (Intel Xeon)."]}}